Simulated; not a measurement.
{"formula": "Mn2Pd3Sb", "space_group": "P-3m1", "property": "magnetocrystalline anisotropy and orbital moments", "method": {"name": "r²SCAN with spin–orbit coupling, in the projected form, by second variation, summed by tetrahedra", "program": "dft", "known_error": "On 20 ferromagnetic metals in our tests, given their measured structures and orders, it had the measured easy direction for 16 and the anisotropy constant within a factor of two for 10, but another order can reverse its sign. r²SCAN has no unique form for spins that can tilt. On 60 random magnets with small cells, in the DFT code but with smearing, older PAW data and coarser k-meshes, the spin–orbit part in its multicollinear form, which we trust less, differed from the projected form's by a median of 21%, and had the other sign for 6. In the projected form, second variation came within 10% of self-consistent runs for 56 of the 58 of those that had both."}, "notes": ["These values belong to the calculated collinear order, which may well not be the real one, and another order would have others.", "The anisotropy is for 0 K, and includes the dipolar energy. We haven't tested the orbital moments against measurements.", "The remaining notes are on the crystal's structure and ground state.", "r²SCAN can give a metal moments that are too large, or that the real one lacks, and can choose the wrong order.", "r²SCAN's large moments on Mn made several metals' volumes over 5% too large in our tests."], "caution": "Some of these results are doubtful; see the notes after them.", "structure": {"cell": {"a": 4.487, "c": 11.093}, "sites": [["Mn", "1a", 0, 0, 0], ["Mn", "1b", 0, 0, 0.5], ["Mn", "2d", "1/3", "2/3", 0.1576], ["Pd", "2c", 0, 0, 0.2446], ["Pd", "2d", "1/3", "2/3", 0.4184], ["Pd", "2d", "1/3", "2/3", 0.9196], ["Sb", "2d", "1/3", "2/3", 0.6713]], "relaxed_in": "r²SCAN", "starting_structure": "a calculated one from the Alexandria database"}, "values": {"anisotropy_constant_MJ_per_m3": -0.0033, "anisotropy_energy_meV_per_magnetic_atom": -0.001, "easy_plane_at_right_angles_to": "c", "direction_is_clear_of_the_k_point_error": false, "spin_magnetisation_T": 0.53, "orbital_moments_μB": {"spins along c": {"Mn1": 0.012, "Mn2": 0.014, "Mn3": 0.014, "Pd1": 0.001, "Pd2": 0.005, "Pd3": 0.006}, "spins along a": {"Mn1": 0.013, "Mn2": 0.014, "Mn3": 0.014, "Pd1": 0.003, "Pd2": 0.005, "Pd3": 0.004}}}, "ground_state": {"method": "r²SCAN", "program": "dft", "energy_above_hull_meV_per_atom": 48, "magnetic_order": "ferrimagnetic"}, "notes_on_the_results": {"notes": ["In the calculated order, spins are opposed in all of the Mn1–Mn3 pairs at 3.12 Å and in none of the Mn3–Mn3 pairs at 4.35 Å. An element's sites are numbered as they come in the structure. The real crystal's pattern can be another.", "Spin–orbit coupling is added to the collinear state by second variation. In r²SCAN the spin moments within atomic spheres are Mn1 −4.25, Mn2 4.21, Mn3 4.17, Pd1 0.04, Pd2 0.07, Pd3 0.05, Sb −0.03 μB.", "The spins come out lying in the plane at right angles to c. Along c they cost 0.0010 meV per magnetic atom more, so K = −0.0033 MJ/m³, to within about 0.0120 from the k-points and how they are summed. K is too near its error, so which direction is easier isn't settled.", "In meV per magnetic atom, the energy along a less that along c is made of +0.0113 from spin–orbit coupling in second variation with smearing, −0.0034 from removing the smearing and −0.0089 from the dipolar fields between the atoms (without a sample's shape). Half the change in each element's spin–orbit energy is Mn +0.0061, Pd +0.0149, Sb −0.0095. That splits what two elements cause together equally between them, and would add up to the first part if second order were exact.", "Orbital moments are means over a site's atoms, projected on orthogonalised (Löwdin) atomic orbitals, in second variation, and positive where parallel to the atom's spin.", "The anisotropy field 2|K|/M would be 0.0156 T, but no field, magnetic hardness or energy product is given as a value, since K's sign isn't settled.", "The dipolar part is summed over the spin density of the run without spin–orbit coupling. It leaves out each atom's field on itself, taking an atom to be all the points that lie nearest to it. With touching spheres as the atoms, it would be −0.0085 meV per magnetic atom, in place of −0.0089.", "In its projected form, r²SCAN sees the spin density only along the direction that is being tested, so a tilt of the spins away from that direction has no exchange field.", "The finest k-mesh has 1,944 points. The directions' energies are summed on it by tetrahedra, which have no smearing but converge more slowly with the k-mesh. The density, the spin and orbital moments and the elements' shares have a Gaussian smearing of 0.1 eV. The PAW data and the cutoff, of 528 eV, are the defaults of the DFT code."]}, "run_times": {"this_property": ["r²SCAN single point (12 atoms, 243 k-points, spin-polarised): 29 s on 4 vCPUs (Intel Xeon).", "NumPy and SciPy, dipolar sum over the spin density: 7 s on 4 vCPUs (Intel Xeon).", "r²SCAN single point with force-theorem magnetic anisotropy, continued from the converged state (12 atoms, 243 k-points, 1,944-point k-mesh for the non-self-consistent bands, spin-polarised): 4.2 min on 4 vCPUs (Intel Xeon).", "Together these used 19 vCPU-minutes."]}}